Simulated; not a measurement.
{"formula": "Mg2Pd5SnSi2", "space_group": "P4/mbm", "property": "plasma frequency and Fermi velocity", "method": {"name": "r²SCAN", "program": "The DFT code and BoltzTraP2 26.3.1", "known_error": "In our tests on 28 metals, its plasma frequencies missed the measured ones by 13% in the median and were mostly too high, most of all in the magnets Fe and FeSn, at 1.7 and 2.6 times the measured."}, "notes": ["BoltzTraP2 interpolated the bands from 462 irreducible k-points. The sums over the Fermi surface are at 300 K, without spin–orbit coupling. The plasma frequency is Drude's, unscreened. All electrons are taken to have one mean free path λ, which isn't calculated. Correlations that make electrons heavier are left out."], "structure": {"cell": {"a": 9.661, "c": 3.496}, "sites": [["Mg", "4g", 0.1717, 0.6717, 0], ["Pd", "2c", 0, 0.5, 0.5], ["Pd", "8j", 0.0752, 0.2104, 0.5], ["Sn", "2a", 0, 0, 0], ["Si", "4g", 0.3742, 0.8742, 0]], "relaxed_in": "r²SCAN", "starting_structure": "a calculated one from the Alexandria database"}, "values": {"plasma_frequency_eV": 3.83, "rms_fermi_velocity_1e5_m_per_s": 5.46, "resistivity_times_mean_free_path_1e-16_ohm_m2": 19.7, "lowest_plasma_frequency_eV": 3.41, "highest_plasma_frequency_eV": 4.56, "resistivity_times_mean_free_path_along_best_axis_1e-16_ohm_m2": 15.4, "resistivity_times_mean_free_path_along_worst_axis_1e-16_ohm_m2": 22.9}, "ground_state": {"method": "r²SCAN", "program": "dft", "energy_above_hull_meV_per_atom": 69, "magnetic_order": "none"}, "notes_on_the_results": {"notes": ["The plasma frequency is 3.41 eV in the ab plane and 4.56 along c, with a root mean square of 3.83. On their own k-mesh, these sums have 0.31 states per eV and atom at the Fermi level.", "The resistivity times λ is 22.9 × 10⁻¹⁶ Ω m² in the ab plane and 15.4 along c, with a harmonic mean of 19.7."]}, "run_times": {"this_property": ["r²SCAN single point with band energies, 7 runs (20 atoms, 144 k-points): from 7 s (bands at 36 k-points) to 1.9 min (bands at 320 k-points) on 16 vCPUs, summing to 5.5 min.", "BoltzTraP2, band interpolation and Boltzmann transport, 4 runs (20 atoms): from 5 s (8 bands, 36 irreducible k-points) to 6 s (9 bands, 462 irreducible k-points) on 4 vCPUs (AMD EPYC), summing to 21 s.", "Together these used 89 vCPU-minutes."]}}